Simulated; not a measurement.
{"formula": "FeNbO4", "space_group": "P2/c", "property": "lattice thermal conductivity", "of": {"temperature_K": 600}, "method": {"name": "the phonons' Boltzmann equation with three-phonon, four-phonon and isotope scattering but none by spins, and wave-like tunnelling between branches, on forces from r²SCAN+U", "program": "The DFT code, phono3py 4.13 and FourPhonon 1.3, with our own scripts for the force constants", "known_error": "In our test of r²SCAN near 300 K on 7 crystals with such strongly damped phonons, it was typically a factor of 1.4 from the measured value, and mostly too low. None of those was a metal or a magnet, or held hydrogen."}, "notes": ["The conductivity is a mean over directions, for the perfect lattice as it is at 0 K, whether or not that survives to this temperature.", "The force constants were fitted to the forces in 58 randomly displaced supercells, with Born charges found by perturbation theory with PBEsol+U, on the crystal as relaxed in that, with a U of 3.5 eV on Fe.", "The forces are those of the antiferromagnetic state that was calculated, at 0 K. Heat that the spins carry is left out, and so is their scattering of phonons. That scattering would lower the lattice's part, above all where the spins are disordered. In our test at 300 K, MnF₂, MnO and MnTe, and NiO and Fe₂O₃ with a U, came out at 0.7 to 1.4 times their measured conductivities, but Cr₂O₃ at 3.4 times.", "The strongest bonds set the cubic forces' share, which says little of a loosely held atom.", "The carriers' medians are weighted by the heat that each mode carries, and that of the free path needn't be the product of the other two. These medians follow whichever modes still carry the heat, so more scattering can raise them.", "Branches are counted from the lowest at each wavevector.", "The phonons' mesh has 729 wavevectors, and a listed mode's share of the heat is that of all its equivalent wavevectors together. The modes nearest Γ also stand for the longer waves that the mesh misses, so their shares, and those of the lowest frequencies, depend on the mesh.", "Tunnelling between branches is in the conductivity, and is left out of the shares of the heat and of the medians.", "The grains' walls are taken to scatter every phonon. The values by axis within one grain have the bulk crystal's tunnelling.", "The heat capacity and the diffusivity too are the vibrations' alone.", "Wavevectors q are in the reciprocal axes of the conventional cell.", "The remaining notes are on the crystal's structure and ground state.", "In our tests on oxides, the gap in r²SCAN with a U missed measured ones by 0.5 eV on average, and was about as often too wide as too narrow.", "r²SCAN+U can choose the wrong magnetic order, or give one to a crystal that really has none."], "caution": "Some of these results are doubtful; see the notes after them.", "values": {"conductivity_W_per_m_K": 4.2, "conductivity_by_axis_W_per_m_K": {"a": 4.5, "b": 3.0, "c": 5.0}, "isotopically_pure_conductivity_W_per_m_K": 4.2, "conductivity_in_100_nm_grains_W_per_m_K": 3.5, "conductivity_by_axis_within_one_100_nm_grain_W_per_m_K": {"a": 3.7, "b": 2.5, "c": 4.3}, "frequency_below_which_heat_is_carried_in_100_nm_grains_cm-1": {"50%": 105, "90%": 337}, "percent_of_heat_by_the_lowest_three_branches_in_100_nm_grains": 60, "lattice_thermal_diffusivity_mm2_per_s": 1.2, "isochoric_heat_capacity_MJ_per_m3_K": 3.49, "heat_carriers": {"median_free_path_nm": 9.8, "median_speed_km_per_s": 3.4, "median_lifetime_ps": 2.6, "percent_of_heat_capacity_that_carries_half_the_heat": 0.92}, "frequency_below_which_heat_is_carried_cm-1": {"50%": 89, "90%": 304}, "percent_of_heat_by_frequency_cm-1": {"0 to 50": 22, "50 to 100": 34, "100 to 150": 13, "150 to 200": 10, "200 to 250": 6, "250 to 300": 4, "300 to 350": 3, "350 to 400": 1, "400 to 450": 1, "450 to 500": 1, "over 500": 4}, "percent_of_heat_by_branch": {"1": 23, "2": 21, "3": 23, "4": 3, "5": 4, "6": 3, "7 to 36": 22}, "modes_that_carry_the_most_heat": [{"branch": 3, "at": "q = (1/9, 0, 0)", "equivalent_wavevectors": 2, "frequency_cm-1": 58, "speed_km_per_s": 7.2, "lifetime_ps": 14, "percent_of_heat": 3.9}, {"branch": 3, "at": "q = (0, 0, 1/9)", "equivalent_wavevectors": 2, "frequency_cm-1": 58, "speed_km_per_s": 7.7, "lifetime_ps": 10, "percent_of_heat": 3.0}, {"branch": 1, "at": "q = (1/9, 1/9, 0)", "equivalent_wavevectors": 4, "frequency_cm-1": 35, "speed_km_per_s": 3.4, "lifetime_ps": 29, "percent_of_heat": 2.8}, {"branch": 3, "at": "q = (0, 1/9, 0)", "equivalent_wavevectors": 2, "frequency_cm-1": 47, "speed_km_per_s": 7.1, "lifetime_ps": 12, "percent_of_heat": 2.4}, {"branch": 1, "at": "q = (0, 1/9, 1/9)", "equivalent_wavevectors": 4, "frequency_cm-1": 40, "speed_km_per_s": 3.9, "lifetime_ps": 17, "percent_of_heat": 2.0}, {"branch": 2, "at": "q = (0, 0, 1/9)", "equivalent_wavevectors": 2, "frequency_cm-1": 33, "speed_km_per_s": 4.4, "lifetime_ps": 20, "percent_of_heat": 1.9}, {"branch": 3, "at": "q = (0, 1/9, 1/9)", "equivalent_wavevectors": 4, "frequency_cm-1": 72, "speed_km_per_s": 6.9, "lifetime_ps": 4.8, "percent_of_heat": 1.8}, {"branch": 2, "at": "q = (1/9, 0, 0)", "equivalent_wavevectors": 2, "frequency_cm-1": 34, "speed_km_per_s": 4.2, "lifetime_ps": 18, "percent_of_heat": 1.7}], "heat_capacity_weighted_anharmonic_linewidth_percent_of_frequency": 4.8, "cubic_forces_at_classical_thermal_displacements_percent_of_harmonic": 20, "four_phonon_percent_of_heat_carrying_phonons_scattering": 9, "tunnelling_percent_of_conductivity": 20}, "structure": {"cell": {"a": 4.667, "b": 5.631, "c": 4.994, "beta": 90.55}, "sites": [["Fe", "2e", 0, 0.1695, 0.25], ["Nb", "2f", 0.5, 0.684, 0.25], ["O", "4g", 0.2315, 0.1153, 0.917], ["O", "4g", 0.275, 0.3873, 0.4237]], "relaxed_in": "r²SCAN+U (U = 2.5 eV on Fe)", "starting_structure": "a measured one from the Crystallography Open Database"}, "ground_state": {"method": "r²SCAN+U", "program": "dft", "energy_above_hull_meV_per_atom": 0, "magnetic_order": "antiferromagnetic"}, "notes_on_the_results": {"notes": ["The conductivity would be 8% higher without four-phonon scattering, and 1% higher in the relaxation-time approximation.", "Our own correction for the longest sound waves, which phono3py's mesh samples poorly, gives 11% of the conductivity.", "Tunnelling isn't calculated again for the mean values without four-phonon scattering, with one isotope of each element and in grains, but is held at 0.83 W/(m K).", "By the fitted force constants, the lowest optical mode at Γ is 139 cm⁻¹, moving the atoms mostly along a, with 69% of its kinetic energy on Nb and 24% on Fe; and the lowest mode of the waves that double the cell, at q = (0, 1/2, 0), is 71 cm⁻¹, moving the atoms mostly along a, with 61% of its kinetic energy on Nb, 27% on Fe and 12% on O.", "At 600 K its phonons are strongly damped. Heat then also shifts their frequencies, which is left out, and can change the value by a third or more.", "A separate calculation of its harmonic spectrum, by frozen waves, found no imaginary mode at its own wavevectors."]}, "run_times": {"this_property": ["Drawing of randomly displaced supercells: 2 s on 4 vCPUs (AMD EPYC).", "r²SCAN+U single point, 62 runs (spin-polarised): from 24 s (96 atoms, 4 k-points) to 76 s (120 atoms, 6 k-points) on 16 vCPUs (AMD EPYC), summing to 42 min.", "PBEsol+U single point (24 atoms, 36 k-points, spin-polarised): 18 s on 4 vCPUs (AMD EPYC).", "PBEsol+U single point (24 atoms, 150 k-points, spin-polarised): 21 s on 16 vCPUs (AMD EPYC).", "PBEsol+U relaxation (24 atoms, 36 k-points, spin-polarised, 5 steps): 13 s on 16 vCPUs (AMD EPYC).", "PBEsol+U single point with band energies, 3 runs (24 atoms, 150 k-points, spin-polarised): from 23 s (bands at 38 k-points) to 33 s (bands at 93 k-points) on 16 vCPUs (AMD EPYC), summing to 81 s.", "PBEsol+U DFPT permittivity and Born charges with their ground state (24 atoms, 75 k-points, 144-point k-mesh for the field's response in a reduced basis, spin-polarised): 5.1 min on 16 vCPUs (AMD EPYC).", "phono3py and FourPhonon, phonon Boltzmann transport with three-phonon scattering and randomly sampled four-phonon processes, after a fit of force constants to given forces (12 atoms, 729 three-phonon q-points): 6.3 min on 16 vCPUs (AMD EPYC).", "Together these used 15 vCPU-hours."]}}